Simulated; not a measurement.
{"formula": "Sc2GeN", "space_group": "R-3m", "property": "optical response and colour of a metal", "method": {"name": "r²SCAN", "program": "dft", "known_error": "In our tests on 21 metals, its reflectance near 633 nm missed the measured one by 4 percentage points in the median, but by 19 to 28 in copper, TiN and AuAl₂, and in an earlier test by 38 in VN."}, "notes": ["The spectrum is that of independent particles, without local fields or spin–orbit coupling. The free electrons' damping isn't calculated, but taken as 0.1 eV. The transitions between bands are smeared by 0.1 eV, and their lifetimes, which would smooth peaks and dips, are left out.", "The lowest plasmon is taken as the first energy at which ε₁ rises through zero with an ε₂ under 2, or under 5 if that zero is sharp. The strongest peak of energy loss can lie far higher. Over 8 eV ε₁ often grazes zero, so the plasmon can be many eV wide, and another zero could have counted. Its energy hasn't been tested against measurement."], "values": {"unscreened_plasma_energy_of_free_electrons_eV": 4.17, "least_unscreened_plasma_energy_over_polarisations_eV": 2.35, "polarisation_of_plasmon_and_onset": "across c", "lowest_plasmon_eV": 14.49, "interband_onset_eV": null, "reflectance_percent": {"450 nm": 52, "550 nm": 54, "633 nm": 52, "650 nm": 52}, "permittivity_at_633_nm": {"ε1": -2.4, "ε2": 18}, "interband_ε2": {"0.5 eV": 29, "0.75 eV": 27, "1 eV": 26, "1.25 eV": 24, "1.5 eV": 22, "2 eV": 17, "3 eV": 12, "5 eV": 7.6}, "plasmonic_quality_−ε1/ε2_at_633_nm": 0.13, "colour_CIELAB": {"L*": 78, "a*": -1, "b*": 1, "C*": 1}, "sunlight_absorbed_by_an_opaque_piece_percent": 46, "daylight_through_a_10_nm_film_percent": 29, "width_of_hyperbolic_range_eV": 0.0, "absorption_of_a_small_sphere_in_water_um2_per_um3": {"400 to 700 nm": 17, "700 to 1350 nm": 5.8}, "mean_interband_ε2_from_800_to_2500_nm": 26}, "structure": {"cell": {"a": 3.245, "c": 20.168}, "sites": [["Sc", "6c", 0, 0, 0.2271], ["Ge", "3a", 0, 0, 0], ["N", "3b", 0, 0, 0.5]], "relaxed_in": "r²SCAN", "starting_structure": "a guess, made by putting other elements into a known structure and scaling its cell"}, "ground_state": {"method": "r²SCAN", "program": "dft", "energy_above_hull_meV_per_atom": 115, "magnetic_order": "none"}, "notes_on_the_results": {"notes": ["A reflectance is a flat surface's at normal incidence, and the colour is that of its mirror reflection in daylight. They and ε are means over polarisations. The film is free-standing, and the sunlight is AM1.5G. The sphere is far smaller than the wavelength, and a value for a range is a mean over photon energy.", "The crystal is so anisotropic that the film is calculated from the whole tensor of ε, and not from its mean. The film's value is the daylight that passes through flat grains which are much wider than the wavelength, averaged over all their orientations, for unpolarised light that falls face on. A single crystal 10 nm thick would pass 23 to 36%, depending on its orientation. A film whose grains are far smaller than its thickness would pass 30%, by Bruggeman's effective medium. We haven't tested either model of the grains against a measured film, and grains of a size between them can give a value outside both.", "The free electrons' plasma energy is 4.17 eV (4.8 across c and 2.4 along c). The plasmon is given for light polarised across c, where the crystal conducts best. That polarisation's ε₁ first rises through zero at 3.50 eV, but with an ε₂ of 5.1 that is too damped to count as a plasmon. The lowest zero that is sharp, or has little loss, is the plasmon at 14.49 eV.", "Up to 8 eV, the mean ε₂ of the transitions between bands has local peaks of 14 at 2.9 eV and 9.9 at 4.5 eV. For light polarised across c, the ε₂ of the transitions between bands is already over 1 at 0.3 eV, the lowest energy that is looked at, so no onset is given. A clear window, in which it stays under 1 just above the plasmon, is looked for only where the plasmon lies under 5 eV.", "At 633 nm, by axis, ε is −7.8 + 23i across c and 8.4 + 6.4i along c. Depending on the polarisation, it reflects 63% across c and 31% along c, a contrast of 33 points by the unrounded values.", "Between 0.5 and 5 eV, a small sphere of it in water absorbs with its most prominent peak at 3.28 eV, where its cross-section for each volume is 50 μm² per μm³ and ε is −2.3 + 5.4i for the polarisation that absorbs most. The sphere's plasmon needs ε₁ near −3.5 and a small ε₂.", "From 0.50 eV to 3.00 eV, ε₁ is negative for one polarisation and positive for another, and that is the widest of several such stretches. But to count as hyperbolic it has to be larger in size than ε₂ in both, and no such range is 0.05 eV wide. Within that stretch it comes nearest at 2.40 eV, where ε is −8.0 + 12i across c and 13 + 6.5i along c."]}, "run_times": {"this_property": ["r²SCAN single point with independent-particle optics (4 atoms, 1,323 k-points, 30 empty bands): 4.2 min on 4 vCPUs (AMD EPYC)."]}}